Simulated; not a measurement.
{"molecule": "SnCl", "what": "The cross section and rate for the ionisation of tin monochloride by electrons, with its polarisability, in the gas", "formula": "ClSn", "about": "Each species is calculated as one molecule in vacuum, in its lowest form found. Molecules are chosen to fill series, and some have never been made.", "series": ["The ions of MCl, in the gas", "The ions of SnX, in the gas", "The ions of SnHₙCl, in the gas", "The ions of SnMeₙCl, in the gas", "The ions of SnEtₙCl, in the gas", "The ions of SnFₙCl, in the gas", "The ions of SnClₙ, in the gas", "The ions of SnClBrₙ, in the gas", "The ions of SnClIₙ, in the gas", "The ions of SnCl(NH2)ₙ, in the gas", "The ions of SnCl(NMe2)ₙ, in the gas", "The ions of SnCl(OH)ₙ, in the gas"], "method": {"structure": "The lowest form found of the neutral, a doublet, from starts that the learned potential OrbMol-v2 proposed. It was relaxed in ωB97X-D3(BJ), in PySCF.", "cross_section": "The binary-encounter-Bethe (BEB) model of Kim and Rudd (Phys. Rev. A 50, 3954), a formula with no fitted constant, on the binding and kinetic energies of Hartree–Fock orbitals from PySCF 2.15.1. Those are in def2-TZVP. The level with the largest share (94%) of the orbital that ωB97X-D3(BJ)'s ion lacks is moved to ωB97M-V's vertical ionisation energy, as is any that lies above that, and the others keep Hartree–Fock's energies, which are often too deep. The rates depend strongly on those levels, so they're rougher than the peak. It's the total over all the ions that a collision gives, but leaves out excitation followed by autoionisation. Orbitals of like energies are listed together. Atoms beyond Ne have that basis uncontracted, and SBKJC core potentials, after Huo and Kim (Chem. Phys. Lett. 319, 576). Ionisation from those cores is left out.", "on_G₀W₀'s_levels": "The same sum, on ωB97X-D3(BJ)'s orbitals in that basis, with their binding energies from PySCF's G₀W₀ (density-fitted, by analytic continuation), and with no level moved. Each estimates a band of the photoelectron spectrum, without spin–orbit coupling, though beyond about 20 eV a real band often breaks up into satellites. Levels that DFT puts deeper than 40 eV only keep DFT's energies, and are marked so. A level's make-up is Löwdin's, in the free atoms' orbitals. Each spin has levels of its own, which only roughly stand for the ion's multiplets.", "dipole_and_polarisability": "ωB97M-V without its VV10 term, in PySCF, with all electrons in x2c-TZVPPall and diffuse functions. The polarisability is the electronic part alone, from the dipole in small static fields."}, "checks_against_measurements": ["On 13 measured peak cross sections of main-group molecules (etchants, CO2 and halides of Si, Ga, Ge and Sn), BEB on Hartree–Fock's levels is off by a mean of 1.54 Å² (20.6%), and it misses the limits that were set beforehand (20% in values, 50% in their differences, and 85% of those with the right sign). Its mean signed error is -9.8%, and its largest is 3.71 Å². Its differences between related molecules are 38% off, and 10 of the 11 that are clearly not zero have the right sign. On those 13, BEB on G₀W₀'s levels is off by 22.7%, and misses the limits too. On 7 more (alcohols, oxides of nitrogen and C2H2), which are too few to judge, the two are off by 12.5% and 20.6%, or 16.1% and 19.5% with a rough value for SiMe4.", "The rates, and the cross sections away from the peak, aren't checked.", "On 240 measured photoelectron bands up to 20 eV, of 50 small closed-shell molecules with no metal (matched in order), G₀W₀ is off by a mean of 0.24 eV (1.6%) and at most 1.0 eV, which passes the limit of 3% that was set beforehand. On 58 measured first bands of closed shells, many with heavy atoms, G₀W₀ is off by a mean of 0.15 eV (1.3%) and at most 0.5 eV, which passes the limit of 3% that was set beforehand. Radicals' aren't checked.", "On 16 measured polarisabilities (of hydrides, halides, three metallocenes and OsO4), ωB97M-V is off by a mean of 0.31 Å³ (3.6%), which passes the limit of 6% that was set beforehand, as do its trends. It had no case like this one, so this counts as unchecked."], "vertical_ionisation_energy_eV": {"ωB97M-V": 7.23, "PBE0-D3(BJ)": 7.26, "r²SCAN-D4": 7.3, "B2GP-PLYP-D3(BJ)": 7.19, "CCSD(T)": 7.23}, "Hartree–Fock_orbitals_[binding_eV,kinetic_eV,electrons]": [[7.3, 10.2, 1, "moved to the ionisation energy"], [10.7, 14.3, 1], [11.5, 16.9, 1], [12.1, 21.6, 3], [12.5, 21.3, 1], [15.4, 14.4, 1], [16.5, 11.8, 1], [28.7, 14.0, 2]], "BEB_cross_section_Å²": {"8 eV": 0.203, "10 eV": 0.717, "12 eV": 1.27, "15 eV": 2.69, "20 eV": 4.72, "30 eV": 6.88, "50 eV": 8.01, "70 eV": 7.85, "100 eV": 7.15, "200 eV": 5.18, "500 eV": 2.83, "1000 eV": 1.67}, "its_peak": {"eV": 54, "Å²": 8.03}, "BEB_rate_coefficient_for_Maxwellian_electrons_m³_per_s": {"kT = 2 eV": {"value": 8.2e-16, "with_the_methods'_highest_and_lowest_ionisation_energies": [7.9e-16, 8.4e-16]}, "kT = 3 eV": {"value": 4.3e-15, "with_the_methods'_highest_and_lowest_ionisation_energies": [4.2e-15, 4.3e-15]}, "kT = 5 eV": {"value": 2e-14, "with_the_methods'_highest_and_lowest_ionisation_energies": [1.9e-14, 2e-14]}, "kT = 10 eV": {"value": 7.6e-14, "with_the_methods'_highest_and_lowest_ionisation_energies": [7.6e-14, 7.7e-14]}}, "on_G₀W₀'s_levels": {"G₀W₀_levels_[binding_eV,kinetic_eV,electrons,make-up]": [[7.2, 10.5, 1, "88% Sn 5p"], [10.8, 16.3, 1, "45% Cl 3p, 36% Sn 5s"], [11.3, 17.7, 1, "55% Cl 3p, 26% Sn 5s"], [11.5, 21.5, 3, "94% Cl 3p"], [11.7, 21.3, 1, "91% Cl 3p"], [14.8, 12.8, 1, "55% Sn 5s, 39% Cl 3p"], [15.4, 11.4, 1, "65% Sn 5s, 30% Cl 3p"], [24.3, 14.1, 2, "88% Cl 3s"]], "BEB_cross_section_Å²": {"8 eV": 0.227, "10 eV": 0.744, "12 eV": 1.39, "15 eV": 2.94, "20 eV": 5.11, "30 eV": 7.42, "50 eV": 8.59, "70 eV": 8.38, "100 eV": 7.61, "200 eV": 5.49, "500 eV": 2.99, "1000 eV": 1.76}, "its_peak": {"eV": 53, "Å²": 8.6}, "BEB_rate_coefficient_for_Maxwellian_electrons_m³_per_s": {"kT = 2 eV": 8.9e-16, "kT = 3 eV": 4.6e-15, "kT = 5 eV": 2.1e-14, "kT = 10 eV": 8.2e-14}, "agreement": "Its first level, at 7.16 eV, is 1% above ωB97M-V's vertical ionisation energy without its spin–orbit shift. Its peak is 7% above that on Hartree–Fock's levels, and its rate at kT = 3 eV is 8% above theirs."}, "in_ωB97M-V": {"dipole_moment_D": 2.6, "mean_polarisability_Å³": 9.83}, "atoms_in_ωB97X-D3(BJ)_Å": "Sn 0.000 0.000 0.000; Cl -0.196 -2.334 0.256", "run_times": ["ωB97X-D3(BJ) relaxations of a neutral species, with its vibrations, and its single points in four functionals and with spin–orbit coupling, and its ions at that structure, its Hartree–Fock orbitals and its dipole in small fields, in PySCF (2 atoms): 158 s on 4 vCPUs (AMD EPYC).", "ωB97X-D3(BJ) single points of a neutral and its cation, with the neutral's Hartree–Fock orbitals and G0W0 levels, in PySCF (2 atoms): 25 s on 4 vCPUs (Intel Xeon)."]}